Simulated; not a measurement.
{"formula": "YTaO4", "space_group": "P2/c", "property": "barrier to an ion's migration", "of": {"ion": "O", "charge": -2, "mechanism": "vacancy", "path": "the easiest"}, "method": {"name": "r²SCAN in a supercell, on paths from nudged elastic bands in the learned potential PET-MAD", "program": "The DFT code, with UPET 0.3.1 and ASE 3.30 for the paths", "known_error": "For doubly charged ions in crystals without moments we have compared only four barriers with measurements, which plain r²SCAN missed by 0.1 to 0.3 eV, three of them too low."}, "notes": ["The barrier is the least energy, above the lowest form of one isolated vacancy, at which the hops that were found join into an endless path. The energy to make the vacancy, its binding to other defects, and zero-point motion are left out.", "The supercell has 48 atoms and repeats every 8.8 Å, with the crystal's lattice held. The vacancy is made by removing O²⁻, against a uniform background charge, so no polaron goes with it.", "The potential's own values come from structures that the learned potential PET-MAD relaxed and DFT didn't. The potential was trained on r²SCAN, and has no notion of charge.", "The limiting hop is that of DFT's path, and needn't be the one that sets the potential's own barrier.", "Within one search, any second potential only recalculates the energies, with no atom moved, and its figures aren't given here.", "An element's sites are numbered in the order in which the structure lists them.", "Fixed settings of the search for hops, unless a run says otherwise: BFGS relaxes the defect's forms to 0.015 eV/Å or for 150 steps, whichever comes first. A band starts with 5 to 9 images between its ends, and has springs of 1 eV/Å² and the improved tangent. FIRE moves it to 0.3 eV/Å or for 25 steps, and then, with its top image climbing and looser limits for the others, to 0.04 eV/Å or for 80 steps. A band that passes a resting place is split there. A top image that hasn't settled is then moved on its own, by BFGS. A hop is given up if its ends relax to other places, if over 0.12 eV/Å is left on its top image, or if an atom jumps over 2.2 Å between images. In a larger cell BFGS relaxes each form and saddle to 0.01 eV/Å or for 110 steps, with a saddle kept from moving along its band. Any band still running 120 minutes into the search is stopped, and so is any relaxation at 180 minutes.", "Fixed settings of DFT's correction of a hop: it takes up to 10 quasi-Newton steps, which start from the potential's force constants and move no atom over 0.2 Å. They end once the next is predicted to change the energy by under 0.02 eV, or 0.06 after the last that is allowed, and that change is added. A saddle whose first forces reach 0.15 eV/Å (rms) is also tested by a step off it, if any step is left.", "The values leave out spin–orbit coupling.", "The remaining notes are on the crystal's structure and ground state.", "In a wide-gap oxide of Ti, V, Nb, Ta, Mo or W, the gap in r²SCAN is typically 0 to 15% below the measured edge of absorption, by our tests."], "caution": "Some of these results are doubtful; see the notes after them.", "values": {"barrier_eV": 0.97, "path_crosses_the_crystal": "along c", "hops_calculated_in_DFT": [{"between": "O1 and O1", "length_Å": 2.85, "direction": "in the ac plane", "saddle_above_the_lowest_form_eV": 0.94}, {"between": "O1 and O1", "length_Å": 3.01, "saddle_above_the_lowest_form_eV": 0.97}, {"between": "O2 and O1", "length_Å": 2.83, "saddle_above_the_lowest_form_eV": 1.07}, {"between": "O2 and O1", "length_Å": 2.68, "saddle_above_the_lowest_form_eV": 1.11}, {"between": "O1 and O1", "length_Å": 2.81, "direction": "in the bc plane", "saddle_above_the_lowest_form_eV": 1.17}], "energy_above_the_lowest_form_eV": {"O2": 0.0, "O1": 0.2}, "neighbours_of_the_moving_ion": {"at_the_limiting_saddle": "2 Ta at 2.06 Å and 4 O at 2.54 to 2.76 Å", "nearest_other_atom_there": "O at 3.03 Å", "nearest_Ta_there_had_they_not_moved": "2.13 Å", "nearest_Ta_when_it_is_on_its_lattice_site": "1 at 1.87 Å"}, "by_the_learned_potential_alone": {"barrier_without_size_correction_eV": null, "energies_along_the_limiting_hop_without_size_correction_eV": [0.35, 0.6, 1.03, 1.22, 1.06, 0.63, 0.37], "limiting_hop_bows_by_Å": 0.0}}, "structure": {"cell": {"a": 5.115, "b": 5.459, "c": 5.305, "beta": 96.47}, "sites": [["Y", "2e", 0, 0.2339, 0.25], ["Ta", "2f", 0.5, 0.6947, 0.25], ["O", "4g", 0.2513, 0.0841, 0.5994], ["O", "4g", 0.2683, 0.4367, 0.9925]], "relaxed_in": "r²SCAN", "starting_structure": "a measured one from the Crystallography Open Database"}, "ground_state": {"method": "r²SCAN", "program": "dft", "energy_above_hull_meV_per_atom": 0, "magnetic_order": "none"}, "notes_on_the_results": {"notes": ["As the potential relaxes it in this supercell, without DFT, the vacancy is lowest at O2. It is 0.35 eV higher at O1. As DFT relaxed O2, an atom moved 0.8 Å, so its energy may be another form's.", "The barrier isn't corrected for the strain between the defect and its periodic copies, which is often worth 0.1 eV. The potential's correction, from a cell of 288 atoms (15.6 Å), wasn't applied, since the potential is too far from r²SCAN here.", "On the potential's vacancy and saddle, r²SCAN found forces of 1.01 eV/Å (rms). Relaxing them in r²SCAN moved atoms by up to 0.84 Å. That took 6 steps for the vacancy and 1 step for the saddle.", "No barrier is given for all three directions, since the search in the learned potential failed to reach the saddle of a hop that may decide the barrier, and a second search, in PET-OMat, gave no sound path either.", "The potential's own barrier has no value, since the top of a hop that may decide the barrier changes from 1.28 to 1.02 eV between supercells of 48 and 288 atoms. Taken as they stand, its energies give 1.28 eV in this supercell.", "The search follows a limited number of forms and hops, and can miss a lower path. Of 19 candidate hops, 16 were followed to a saddle."]}, "run_times": {"this_property": ["The learned potential PET-MAD, relaxations and nudged elastic bands for a vacancy's hops (47 atoms, at least 16 paths, minima and saddles relaxed again with 287 atoms): 14 min on 16 vCPUs (Intel Xeon).", "The learned potential PET-MAD, finite-difference Hessian to precondition DFT's steps, 7 runs (47 atoms): 29 to 33 s each on 4 vCPUs (Intel Xeon), summing to 3.7 min.", "r²SCAN single point, 33 runs (47 atoms, 1 k-point, charged cell): 9 to 21 s each on 4 vCPUs (AMD EPYC), summing to 8.3 min.", "Together these used 4.7 vCPU-hours."]}}